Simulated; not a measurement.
{"property": "XPS core-level shifts at a defect", "host": "α-Al₂O₃", "formula": "Al2O3", "space_group": "R-3c", "defect": "F on a site of O next to Ge on a site of Al", "symbol": "F_O–Ge_Al(0)", "charge": 0, "series": ["Core-level shifts of Ge in α-Al₂O₃", "Core-level shifts of F in α-Al₂O₃", "Core-level shifts of the host's atoms around a guest on a site of O next to Ge on a site of Al in α-Al₂O₃"], "method": "Every value is calculated by DFT, and not measured, in the plane-wave PAW program VASP 6.6.1. The cell has 190 sites, on a lattice from r²SCAN in our DFT code, with one mean-value k-point, a cutoff of 410 eV, a finer grid for the density than usual and the PAW files Al_GW, F, Ge_d_GW and O. The start is the lowest state of this charge in an earlier search of many sites, shapes and spins, in r²SCAN and HSE06. Its relaxation is in the meta-GGA r²SCAN, as a closed shell. That state's bonds, charges and core levels are used to choose at most three atoms, within 5.5 Å of the defect. On that structure, r²SCAN, the screened hybrid HSE06 and the GGA PBEsol give each one's binding energy as the difference of two total energies (ΔSCF), without and with a whole core hole. Its electron leaves the cell, the valence electrons relax, and the atoms and the other core electrons are held. The hole has no spin, and there is no spin–orbit coupling. Such an energy holds a constant of the PAW file, so only its shift is given, from a reference in the same supercell. Our own code aligns each cell with the perfect one by its far atoms' core levels, and takes out the potential of a charged defect's images, as Kumagai and Oba's point charges (Phys. Rev. B 89, 195205) in the crystal's calculated static permittivity. Bader charges are from critic2, with the smooth valence density summed in the whole density's basins, so they can differ from all-electron ones. The warm-ups start from neutral atoms' density, which in a charged cell draws a harmless warning from VASP's mixer (BRMIX).", "definitions": "A positive shift is to a higher binding energy. It's that between two peaks of one sample, with one Fermi level, in the limit of few defects. A defect that moves the Fermi level also moves all the peaks together, which isn't counted. A charged defect's own potential is counted, with no screening by free carriers or by a nearby defect of the other sign. The initial-state part is from the Kohn–Sham core level in the ground state, and the screening part is the rest, which is negative where the electrons screen the hole better than at the reference. The final state is the one that an SCF with a closed shell reached, and there are no satellites, widths or intensities. Few atoms lie beside a dilute defect, so a shift doesn't show that its peak could be seen. A small v is a vacancy.", "lab_check": "This method missed its lab check, whose mark was a mean miss of 25%. On 36 shifts of a host's atom with one or two known bonds changed, r²SCAN's mean miss was 0.63 eV, or 56% of the measured shifts' mean size (59% in HSE06 and 52% in PBEsol). Of the 34 that were measured at 0.3 eV or more, it gave 33 the right sign and 1 almost no shift, but it gave the smaller shift of Si–H in silicon the wrong sign. All are lines of O, C, Si, Ge or As, so no metal's line was checked, and none was measured at a lone defect in a bulk crystal. They are of the same bond at a surface, at an interface or in a film, where its strain, screening and charge differ. Our shift was too large in 13 of the 14 where our defect was charged (mostly O–H), and too small in 15 of the 22 where it was neutral. On 6 shifts between two forms of a guest, mostly in heavily doped or implanted samples, r²SCAN's mean miss was 2.55 eV (89%), with every sign right. Most of that miss is from two shifts in SiO₂ between forms of opposite charge, which it made about 2.5 times too large.", "known_error": "In our tests in r²SCAN, a cell about twice as large moved 35 shifts at 16 charged defects by a mean 0.02 eV (1.5% of their mean size) and at most 0.08, and 12 shifts at 6 neutral ones by a mean 0.04 eV (6%) and at most 0.15, at a deep defect in silicon. A cutoff of 600 eV with harder PAW files for the light elements moved 20 shifts by a mean 0.01 eV (0.7%). Like atoms' core levels in the perfect cells differ by up to 0.04 eV, and mostly by under 0.01, so a shift of under 0.1 eV means little. Searching 61 defects again, with three times the random moves, found a lower state at 7 of their 183 stable charges (4%).", "notes": ["In our tests on a few gas molecules, the frozen core of this PAW file for Al put two Al 2p shifts a mean 0.15 eV (12%) off all-electron ΔSCF's in PySCF."], "lines": [{"line": "Ge 2p", "atom": "Ge1", "which": "the defect's own Ge", "neighbours_in_r²SCAN": "5 O at 1.97 to 2.34 Å and 1 F at 2.33 Å", "Bader_charge_in_r²SCAN_e": 1.38, "against": "the line of Ge_Al(+1) in the same crystal", "shift_eV": {"r²SCAN": -2.51, "HSE06": -2.49, "PBEsol": -2.34}, "agreement_between_methods": "The three methods agree on the sign. They span 0.17 eV, or 7% of their mean size.", "parts_in_r²SCAN_eV": {"initial_state": -2.44, "screening": -0.07}, "alignment_and_images_included_in_r²SCAN_eV": -0.33, "reference_sites_in_r²SCAN": [{"neighbours": "6 O at 1.85 to 1.96 Å", "Bader_charge_e": 2.52}]}, {"line": "F 1s", "atom": "F2", "which": "the defect's own F", "neighbours_in_r²SCAN": "3 Al at 1.79 to 2.08 Å, 1 O at 2.26 Å and 1 Ge at 2.33 Å", "Bader_charge_in_r²SCAN_e": -0.94, "against": "the line of F_O(+1) in the same crystal", "shift_eV": {"r²SCAN": -1.34, "HSE06": -1.3, "PBEsol": -1.2}, "agreement_between_methods": "The three methods agree on the sign. They span 0.14 eV, or 11% of their mean size.", "parts_in_r²SCAN_eV": {"initial_state": -1.33, "screening": -0.01}, "alignment_and_images_included_in_r²SCAN_eV": -0.34, "reference_sites_in_r²SCAN": [{"neighbours": "4 Al at 1.94 to 2.18 Å", "Bader_charge_e": -0.94}]}, {"line": "Al 2p", "atom": "Al4", "which": "the Al whose bonds the defect changes most, or one of several such, which is on or near a site of its own, 1.9 Å from the nearest part of the defect", "neighbours_in_r²SCAN": "5 O at 1.80 to 1.99 Å and 1 F at 1.91 Å", "Bader_charge_in_r²SCAN_e": 2.52, "against": "the line of Al in the perfect crystal", "shift_eV": {"r²SCAN": 0.41, "HSE06": 0.42, "PBEsol": 0.4}, "agreement_between_methods": "The three methods agree on the sign. They span 0.02 eV, or 5% of their mean size.", "parts_in_r²SCAN_eV": {"initial_state": 0.37, "screening": 0.04}, "alignment_and_images_included_in_r²SCAN_eV": 0.01, "reference_sites_in_r²SCAN": [{"neighbours": "6 O at 1.86 to 1.97 Å", "Bader_charge_e": 2.52}]}], "structure_in_r²SCAN": {"shape": "One Ge lies on a 6-fold site of Al, with 5 O at 1.97 to 2.34 Å and 1 F at 2.33 Å. One F lies 0.48 Å from a 4-fold site of O, with 3 Al at 1.79 to 2.08 Å, 1 O at 2.26 Å and 1 Ge at 2.33 Å. Those two atoms are 2.33 Å apart.", "largest_force_eV_per_Å": 0.03, "triplet_above_the_closed_shell_at_this_structure_and_k_point_eV": 4.01, "nearest_and_most_shifted_atoms": {"columns": "atom, x, y and z (Å from the defect's middle), Bader charge (e), and initial-state shift (eV; Al 2p, F 1s, Ge 2p and O 1s) from its own site in the perfect crystal, or for one of the defect's own atoms from its reference", "rows": ["Ge1 0.573 0.951 -0.360 +1.38 -2.44", "F2 -0.573 -0.951 0.360 -0.94 -1.33", "Al3 0.593 -2.018 1.196 +2.52 +0.28", "Al4 -1.936 -0.574 1.637 +2.52 +0.37", "O5 2.429 0.794 0.272 -1.59 -0.12", "O6 -0.288 2.610 0.294 -1.60 -0.18", "O7 1.233 2.164 -1.888 -1.59 +0.24", "Al8 -1.923 -0.491 -1.160 +2.52 +0.30", "O9 -2.670 -1.794 0.262 -1.67 -0.14", "O10 1.332 -0.453 -2.021 -1.63 -0.51", "O11 -1.048 0.819 -2.048 -1.63 -0.50", "O12 -0.948 -1.915 2.483 -1.67 +0.02", "O13 -0.210 -3.418 0.291 -1.68 +0.03", "O14 -1.134 -1.991 -1.884 -1.68 +0.13", "O15 -2.531 0.712 0.240 -1.68 +0.33", "O16 1.243 -0.635 2.390 -1.68 +0.20", "O17 1.250 -3.192 2.458 -1.68 +0.25"]}, "references": {"F_O(+1)": "One F lies on a 4-fold site of O, with 4 Al at 1.94 to 2.18 Å.", "Ge_Al(+1)": "One Ge lies on a 6-fold site of Al, with 6 O at 1.85 to 1.96 Å."}, "primitive_cell_Å": ["-4.7596 0.0000 0.0000", "2.3798 -4.1219 0.0000", "-2.3798 1.3740 4.3321"], "supercell_matrix": [[-2, -3, -1], [0, 2, -1], [3, 0, -1]], "nearest_image_Å": 12.7}, "run_times": ["r²SCAN relaxation in VASP, with core levels and a triplet's single point, 3 runs (190 atoms): 451 to 1,007 s each on 16 vCPUs (AMD EPYC).", "r²SCAN relaxation of the perfect cell in VASP, with core levels (190 atoms): 185 s on 16 vCPUs (Intel Xeon).", "r²SCAN single point in VASP, and its Bader charges in critic2, 4 runs (190 atoms): 328 to 443 s each on 16 vCPUs (AMD EPYC, Intel Xeon).", "r²SCAN single points without a core hole and with each, in VASP, from a semilocal warm-up, 5 runs (190 atoms): 323 to 620 s each on 16 vCPUs (AMD EPYC, Intel Xeon).", "HSE06 single point without a core hole, in VASP, from a semilocal warm-up, 4 runs (190 atoms): 898 to 1,211 s each on 16 vCPUs (AMD EPYC, Intel Xeon).", "HSE06 single point with a core hole, in VASP, from a semilocal warm-up, 7 runs (190 atoms): 886 to 1,684 s each on 16 vCPUs (AMD EPYC, Intel Xeon).", "PBEsol single points without a core hole and with each, in VASP, from a semilocal warm-up, 5 runs (190 atoms): 163 to 550 s each on 16 vCPUs (AMD EPYC).", "PBEsol single point without a core hole, in VASP, from a semilocal warm-up (190 atoms): 137 s on 16 vCPUs (AMD EPYC)."]}